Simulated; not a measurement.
{"formula": "Ba2SnBiAs", "space_group": "P2_1/m", "property": "Bader charges", "method": {"name": "r²SCAN+rVV10, with Bader's analysis of the density", "program": "our DFT code", "known_error": "In our tests on over 100 crystals, our DFT code's and VASP's mean charges of an element differed by 0.01 e in the median, and by about 0.3 e at most, in perchlorates, where our DFT code's match a calculation with all the electrons."}, "notes": ["A Bader charge is not an oxidation state: in a salt it's usually smaller, and in an alloy it also counts how the atoms share the space.", "Our own script averages the atoms' charges, and gives any maximum of the density on a bond between two like atoms of a non-metal or metalloid to those atoms.", "Electrons between the atoms, as in an electride, count as an atom's unless the density has a maximum there.", "The values leave out spin–orbit coupling."], "caution": "The crystal's structure or ground state is in some doubt; see the notes after the results.", "structure": {"cell": {"a": 7.951, "b": 4.71, "c": 11.058, "beta": 108.49}, "sites": [["Ba", "2e", 0.2306, 0.25, 0.3913], ["Ba", "2e", 0.2279, 0.25, 0.9854], ["Sn", "2e", 0.4975, 0.25, 0.7979], ["Bi", "2e", 0.7038, 0.25, 0.3453], ["As", "2e", 0.8333, 0.25, 0.8153]], "relaxed_in": "r²SCAN+rVV10", "starting_structure": "a calculated one from the Alexandria database"}, "values": {"mean_charges_e": {"Ba": 1.31, "Sn": -0.14, "Bi": -0.98, "As": -1.5}, "mean_basin_volumes_Å3": {"Ba": 31.7, "Sn": 34.9, "Bi": 56.8, "As": 41.4}}, "ground_state": {"method": "r²SCAN+rVV10", "program": "our DFT code", "energy_above_hull_meV_per_atom": 51, "magnetic_order": "none"}, "notes_on_the_results": {"notes": ["The remaining notes are on the crystal's structure and ground state.", "The ground state's bands, in r²SCAN+rVV10, touch or overlap only slightly, and that functional can close a real gap."]}, "run_times": {"this_property": ["Our DFT code, r²SCAN+rVV10 single point with Bader charges (10 atoms, 240 k-points): 24 s on 16 vCPUs (AMD EPYC)."]}}